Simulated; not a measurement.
{"formula": "MgSbF6", "space_group": "R-3", "property": "orbital make-up of the electronic states", "method": {"name": "r²SCAN, with Löwdin's projections of the states", "program": "our DFT code", "known_error": "In our tests on 61 crystals, our DFT code and VASP agreed within 0.05 eV on a centre and 1 point on a share nine times in ten, but another choice of orbitals often changes a share by 10 to 60% of itself, and typically moves a centre by 0.1 eV, or by 0.3 for an early metal's d and 0.7 for a metal's p."}, "notes": ["Our DFT code projects the states on free atoms' orbitals, made orthogonal by Löwdin's method, and our own script averages over energy, so counts and shares are approximate.", "A shell's centre is the mean energy of the middle 80% of its filled states, over all its element's atoms, and its marks are the means around their 10% and 90% points. Its count includes its share of the bonds, so a formally empty shell has one too.", "What a shell has below the lowest energy that is counted, as in the 2s bands of N, O and F, is left out, so its count can be short.", "Energies are from the valence-band top, and states are counted down to −12 eV, or −17 for Sb 5s. A shell may have gaps between its marks, so its centre is a mean and needn't be a level. Weight in a distant band can pull a mark far out, and the centre too.", "The shares of the highest filled and the lowest empty state are means over any states that are degenerate with them. Those within 0.3 eV can differ, since a flatter band nearby can outweigh that state.", "The rest of the states lies in shells that aren't named, such as most elements' outer s, or in no orbital, as between the atoms. Most metals' empty p shells aren't projected on, so their neighbours' counts and shares take in part of that weight.", "These states are calculated without spin–orbit coupling, which would split Sb 5p.", "The remaining notes are on the crystal's structure and ground state.", "r²SCAN can choose the wrong magnetic order, or give one to a crystal that really has none."], "caution": "The crystal's structure or ground state is in some doubt; see the notes after the results.", "structure": {"cell": {"a": 5.231, "c": 14.037}, "sites": [["Mg", "3a", 0, 0, 0], ["Sb", "3b", 0, 0, 0.5], ["F", "18f", 0.0051, 0.3812, 0.749]], "relaxed_in": "r²SCAN", "starting_structure": "a calculated one from the Materials Project"}, "values": {"filled_shells": {"Sb 5s": {"electrons_per_atom": 1.3, "centre_eV": -7.11, "lower_mark_eV": -11.0, "upper_mark_eV": -0.1}, "Sb 5p": {"electrons_per_atom": 0.9, "centre_eV": -7.43, "lower_mark_eV": -8.0, "upper_mark_eV": -6.0}, "F 2p": {"electrons_per_atom": 5.7, "centre_eV": -5.52, "lower_mark_eV": -7.7, "upper_mark_eV": -4.5}}, "shares_within_0.3_eV_of_the_valence_band_top_percent": {"Sb 5s": 48, "F 2p": 46, "the rest": 6}, "shares_within_0.3_eV_of_the_conduction_band_bottom_percent": {"Sb 5s": 48, "F 2p": 44, "the rest": 7}, "shares_of_the_highest_filled_state_percent": {"Sb 5s": 49, "F 2p": 48, "the rest": 3}, "shares_of_the_lowest_empty_state_percent": {"Sb 5s": 45, "F 2p": 41, "the rest": 13}}, "ground_state": {"method": "r²SCAN", "program": "our DFT code", "energy_above_hull_meV_per_atom": 132, "magnetic_order": "antiferromagnetic"}, "notes_on_the_results": {"notes": ["The remaining notes are on the crystal's structure and ground state.", "In r²SCAN, a gap as narrow as this crystal's is often half the real one, or less.", "By the formula's charges, its Sb has a partly filled s shell, so in the real crystal those ions may split into two valences, and have no moments. In our tests the lowest forms of BaBiO₃, SrBiO₃ and BiO₂ had two Bi sites and no moments."]}, "run_times": {"this_property": ["Our DFT code, r²SCAN single point with density of states (16 atoms, 144 k-points, 880-point k-mesh for the density of states, spin-polarised): 1.7 min on 16 vCPUs (AMD EPYC)."]}}